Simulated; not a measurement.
{"formula": "KCu2MnCl8", "space_group": "P-1", "property": "relaxed structure and formation energy", "method": {"name": "r²SCAN+U+rVV10 (U = 1.7 eV on Mn)", "program": "dft", "known_error": "On oxides and halides with a U in our tests, it missed measured formation enthalpies by 0.03 eV per atom and volumes by 2% on average. Its competing phases and elements may have used any of our builds. Put on one zero, their energies agreed within 0.13 meV per atom in nine of ten, but about one magnetic run in fifty ended in another state."}, "notes": ["A learned potential took the relaxation's first steps, and DFT finished it. No distortion of lower symmetry was looked for, except any that an order of spins or orbitals brings, so the crystal may be unstable against one.", "The hull is built from a list of measured and predicted phases of these elements, in the same method. Most of those were relaxed by a learned potential and then loosely by DFT, which in a few left the potential's cell as it was.", "The energies of the metals with a U, and of O₂, F₂ and Cl₂, each have a shift that is fitted to measured formation enthalpies.", "A label such as Cl1 counts that element's sites, in the structure's order.", "The formation energy is relative to bcc K, fcc Cu, Mn's fitted energy and Cl₂'s fitted energy.", "Our list of phases has no other structure of this formula, so none was compared.", "r²SCAN binds monovalent Cu in halides too weakly against divalent Cu and the metal, by 0.3 to 0.5 eV for each Cu atom in our tests against measurement. So it makes the real CuCl, CuBr and CuI unstable, and halides with less Cu too stable.", "Its gap is called direct or indirect in the zone of the magnetic cell, which is twice as large as the crystal's primitive cell and folds its bands.", "r²SCAN+U+rVV10 can choose the wrong magnetic order, or give one to a crystal that really has none."], "caution": "Some of these results are doubtful; see the notes after them.", "structure": {"cell": {"a": 5.793, "b": 6.28, "c": 8.529, "alpha": 71.59, "beta": 77.13, "gamma": 83.62}, "sites": [["K", "1a", 0, 0, 0], ["Cu", "2i", 0.4554, 0.4988, 0.2032], ["Mn", "1g", 0, 0.5, 0.5], ["Cl", "2i", 0.135, 0.5107, 0.7666], ["Cl", "2i", 0.2549, 0.7717, 0.3255], ["Cl", "2i", 0.3023, 0.2389, 0.4532], ["Cl", "2i", 0.5131, 0.7605, 0.943]], "relaxed_in": "r²SCAN+U+rVV10 (U = 1.7 eV on Mn)", "before_relaxation": {"source": "a calculated one from the Alexandria database", "space_group": "P-1", "cell": {"a": 6.036, "b": 6.85, "c": 8.418, "alpha": 70.11, "beta": 82.35, "gamma": 85.06}, "sites": [["K", "1a", 0, 0, 0], ["Cu", "2i", 0.4999, 0.4857, 0.1879], ["Mn", "1g", 0, 0.5, 0.5], ["Cl", "2i", 0.1274, 0.4813, 0.7562], ["Cl", "2i", 0.1697, 0.8006, 0.3652], ["Cl", "2i", 0.3183, 0.3103, 0.4395], ["Cl", "2i", 0.4959, 0.7617, 0.9496]]}}, "values": {"formation_energy_eV_per_atom": -1.126, "energy_above_hull_meV_per_atom": 58, "band_gap_eV": 0.42, "gap_is_direct": false, "least_direct_gap_eV": 0.47, "density_g_per_cm3": 2.92, "volume_Å3_per_atom": 23.89, "magnetic_order": "antiferromagnetic", "kind_of_order_is_decided_in_this_method": true, "net_moment_μB_per_formula_unit": 0.0, "dimensions_of_bonding": 3, "is_polar": false, "nearest_neighbours_Å": {"Cu–Cl": 2.29, "Mn–Cl": 2.3, "K–Cl": 3.19}, "neighbours": {"K": "8 Cl at 3.19 to 3.53 Å [2 more Cl at 4.08 Å]", "Cu": "5 Cl at 2.29 to 2.44 Å [CuCl₅ square pyramid]", "Mn": "6 Cl (2 at 2.30, 2 at 2.32 and 2 at 2.59 Å) [MnCl₆ octahedron, uneven bonds, angles 87 to 93°]", "Cl1": "1 Cu at 2.44 Å, 1 Mn at 2.59 Å (Cu–Cl–Mn 126°) and 1 K at 3.27 Å", "Cl2": "1 Mn at 2.30 Å, 1 Cu at 2.35 Å (Mn–Cl–Cu 88°) and 1 K at 3.28 Å", "Cl3": "1 Cu at 2.30 Å and 1 Mn at 2.32 Å (Cu–Cl–Mn 89°)", "Cl4": "2 Cu at 2.29 and 2.31 Å (95° apart) and 2 K at 3.19 and 3.53 Å"}, "shortest_distances_of_other_pairs_Å": {"Cu–Mn": 3.22, "Cu–Cu": 3.38}, "lowest_mixture_of_other_formulas": [{"formula": "CuCl2", "space_group": "C2/m", "share_of_atoms": 0.5, "formation_energy_eV_per_atom": -0.73, "structure_is_from": "the Materials Project"}, {"formula": "K2MnCl6", "space_group": "Fm-3m", "share_of_atoms": 0.375, "formation_energy_eV_per_atom": -1.639, "structure_is_from": "the Materials Project"}, {"formula": "MnCl2", "space_group": "R-3m", "share_of_atoms": 0.125, "formation_energy_eV_per_atom": -1.635, "structure_is_from": "the Materials Project"}], "energy_above_that_mixture_meV_per_atom": 58}, "notes_on_the_results": {"notes": ["The crystal's relaxation moved far from the starting structure.", "Through its 5 Cl, Cu shares edges with 1 Cu and 1 Mn, and a corner with 1 Mn. Through its 6 Cl, Mn shares edges with 2 Cu, and corners with 2 Cu. That count leaves out K.", "Occupations of the d shells' natural orbitals, out of 1 for each spin, with U = 1.7 eV on Mn: Mn, majority 1.00 × 3, 0.99, 0.61 and minority 0.24, 0.16, 0.06, 0.05 × 2.", "The electrons with a U may settle in several states, and this is the lowest that a search found in this cell.", "The crystal has moments on Cu, which has no U, and in our tests on such compounds the gap in r²SCAN+U+rVV10 was typically a third of HSE06's."]}, "run_times": {"relaxation_and_ground_state": ["The learned potential PET-OMat, first guess at the structure, which DFT may not use (12 atoms): 9 s on 4 vCPUs (Intel Xeon).", "r²SCAN+U+rVV10 single point, 38 runs (spin-polarised): from 11 s (12 atoms, 36 k-points) to 61 s (24 atoms, 80 k-points) on 16 vCPUs (Intel Xeon), summing to 16 min.", "r²SCAN+U+rVV10 search for the lowest filling of the orbitals (12 atoms, 12 k-points, spin-polarised, light settings): 89 s on 4 vCPUs (Intel Xeon).", "r²SCAN+U+rVV10 search for the lowest filling of the orbitals (24 atoms, 8 k-points, spin-polarised, light settings): 23 s on 16 vCPUs (Intel Xeon).", "r²SCAN+U+rVV10 relaxation, 2 runs (12 atoms, 72 k-points, spin-polarised): 20 s (2 steps) and 76 s (11 steps) on 16 vCPUs (Intel Xeon).", "r²SCAN+U+rVV10 single point with band energies, 2 runs (24 atoms, 80 k-points, spin-polarised): 98 s (bands at 155 k-points) and 1.8 min (bands at 52 k-points) on 16 vCPUs (Intel Xeon).", "Together these used 5.9 vCPU-hours."]}}